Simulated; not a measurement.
{"formula": "LaTi2Al20", "space_group": "Fd-3m", "property": "relaxed structure and ground state", "method": {"name": "vdW-DF-cx", "program": "VASP 6.6.1", "in_general": "The crystal is relaxed with density functional theory in VASP, a plane-wave PAW code, using vdW-DF-cx, a nonlocal van der Waals functional, with spin. DFT starts from a learned potential's guess (PET-MAD or PET-OMat) where that lies near the starting structure, and from the starting structure too where the guess goes far. A few collinear magnetic orders are tried wherever a moment survives, and the relaxation keeps the starting symmetry unless such an order lowers it. All this is at 0 K, for perfectly ordered crystals, without zero-point energy, spin–orbit coupling or a Hubbard U. VASP gives the energies, forces and stresses, and our own optimiser moves the atoms and the cell, with the stress corrected for the finite cutoff."}, "values": {"volume_Å3_per_atom": 17.24, "density_g_per_cm3": 3.24, "formation_energy_eV_per_atom": -0.256, "band_gap_eV": 0.0, "magnetic_order": "none"}, "structure": {"origin_choice": 2, "cell": {"a": 14.692}, "sites": [["La", "8a", 0.125, 0.125, 0.125], ["Ti", "16d", 0.5, 0.5, 0.5], ["Al", "16c", 0, 0, 0], ["Al", "48f", 0.4866, 0.125, 0.125], ["Al", "96g", 0.059, 0.059, 0.3253]], "relaxed_in": "vdW-DF-cx", "starting_structure": "a measured one from the Crystallography Open Database", "before_relaxation": {"space_group": "Fd-3m", "origin_choice": 2, "cell": {"a": 14.771}, "sites": [["La", "8a", 0.125, 0.125, 0.125], ["Ti", "16d", 0.5, 0.5, 0.5], ["Al", "16c", 0, 0, 0], ["Al", "48f", 0.4871, 0.125, 0.125], ["Al", "96g", 0.0591, 0.0591, 0.3256]]}}, "measured": ["Measured at 298 K: a = 14.771 Å (Kangas et al., Journal of Solid State Chemistry, 2012; COD 1562862). The relaxed volume is 1.6% smaller. In the measured cell, the relaxed fractional coordinates put every atom within 0.01 Å of its measured place."], "notes_on_the_results": {"notes": ["Relaxed LaTi₂Al₂₀: space group Fd-3m, 46 atoms in the primitive cell, 17.24 Å³ per atom, 3.24 g/cm³", "Neighbours: La has 16 Al (4 at 3.18 and 12 at 3.25 Å). Ti has 12 Al (6 at 2.60 and 6 at 2.84 Å) [icosahedron]. Al1 has 12 Al at 3.14 Å and 2 La at 3.18 Å. Al2 has 2 Ti at 2.60 Å and 10 Al (2 at 2.74 and 8 at 2.88 Å). Al3 has 10 Al at 2.74 to 3.14 Å, 1 Ti at 2.84 Å and 1 La at 3.25 Å.", "Formation energy: −0.256 eV per atom, from double hcp La (space group P6_3/mmc), ω-Ti (space group P6/mmm; vdW-DF-cx puts this form 14 meV per atom lower than hcp Ti) and fcc Al (space group Fm-3m).", "Magnetism: no moments survive from a start with parallel spins.", "Band gap (vdW-DF-cx): none, so it is a metal. The density of states at the Fermi level, averaged over about 0.1 eV, is 0.32 per eV per atom."]}, "run_times": {"this_calculation": ["The learned potential PET-MAD, first guess at the structure, which DFT may not use (46 atoms): 7 s on 4 vCPUs (AMD EPYC).", "VASP, vdW-DF-cx single point, 2 runs (46 atoms): 2.1 min (2×2×2 k-mesh, spin-polarised, light settings) and 3.5 min (4×4×4 k-mesh) on 32 vCPUs.", "The learned potential PET-OMat, finite-difference Hessian to precondition DFT's relaxation (46 atoms): 8 s on 4 vCPUs (Intel Xeon).", "VASP, vdW-DF-cx relaxation (46 atoms, 3×3×3 k-mesh, 3 steps): 4.8 min on 32 vCPUs (Intel Xeon).", "VASP, vdW-DF-cx single point with band energies (46 atoms, 4×4×4 k-mesh, bands at 22 k-points): 8.7 min on 32 vCPUs (Intel Xeon).", "Together these used 10 vCPU-hours."]}}